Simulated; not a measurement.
{"formula": "Rb2UTaS6", "space_group": "R-3m", "property": "electric field gradients and quadrupole couplings", "method": {"name": "r²SCAN+rVV10", "program": "dft", "known_error": "In our tests on 74 crystals, none a known magnet or with a U, 83 quadrupole couplings lay typically 10% from the measured ones, but small ones can be far off, and in four salts with nearly degenerate d orbitals Fe's Mössbauer splittings were mostly 1.6 to 3 times too large."}, "notes": ["The gradients are for atoms at rest. Vzz is the tensor's principal value of largest size. A coupling is the size of eQVzz/h, for the isotope's tabulated quadrupole moment Q (Stone, IAEA, INDC(NDS)-0833, 2021). A site's number counts its element's sites in the structure's order.", "Spin–orbit coupling is left out, which can move the gradients at and beside U and Ta. In our tests it moved some heavy elements' by next to nothing, and Bi's in Bi₂Se₃ by over half.", "The gradients are those of the magnetic state, whose order, uneven filling of the orbitals or slight distortion can give a site a gradient or an asymmetry that the structure's symmetry forbids. Where it makes a site's atoms differ, the largest is given. An NQR line leaves out the hyperfine field of that order, which would split it.", "The remaining notes are on the crystal's structure and ground state.", "A partly filled 5f shell has several states in r²SCAN, and a calculation can end in one that is up to 0.1 eV per atom above the lowest, with another gap and another ranking of the magnetic orders.", "The ground state's moments on uranium are the spins alone, without the orbital moments that spin–orbit coupling brings. The real moments on uranium, and their order, may be quite different, or they may vanish.", "r²SCAN puts the filled 5f levels of uranium too high and the empty ones too low, so the real gap may be much wider than r²SCAN's.", "r²SCAN+rVV10 can choose the wrong magnetic order, or give one to a crystal that really has none."], "caution": "Some of these results are doubtful; see the notes after them.", "values": {"sites": {"Rb1": {"Vzz_1e21_V_per_m2": 1.33, "asymmetry": 0.0, "Vzz_axis": "along c", "isotope": "87Rb", "quadrupole_coupling_size_MHz": 4.28, "highest_NQR_line_MHz": 2.14}, "Rb2": {"Vzz_1e21_V_per_m2": 0.89, "asymmetry": 0.0, "Vzz_axis": "along c", "isotope": "87Rb", "quadrupole_coupling_size_MHz": 2.87, "highest_NQR_line_MHz": 1.43}, "U": {"Vzz_1e21_V_per_m2": null}, "Ta1": {"Vzz_1e21_V_per_m2": -0.9, "asymmetry": 0.04, "isotope": "181Ta", "quadrupole_coupling_size_MHz": 68.9, "highest_NQR_line_MHz": 14.8}, "Ta2": {"Vzz_1e21_V_per_m2": -17.2, "asymmetry": 0.0, "isotope": "181Ta", "quadrupole_coupling_size_MHz": 1318, "highest_NQR_line_MHz": 282}, "S1": {"Vzz_1e21_V_per_m2": -1.99, "asymmetry": 0.95, "isotope": "33S", "quadrupole_coupling_size_MHz": 3.34, "highest_NQR_line_MHz": 1.91}, "S2": {"Vzz_1e21_V_per_m2": 1.45, "asymmetry": 0.22, "isotope": "33S", "quadrupole_coupling_size_MHz": 2.43, "highest_NQR_line_MHz": 1.22}}}, "structure": {"cell": {"a": 7.161, "c": 36.138}, "sites": [["Rb", "6c", 0, 0, 0.1272], ["Rb", "6c", 0, 0, 0.2899], ["U", "6c", 0, 0, 0.4111], ["Ta", "3a", 0, 0, 0], ["Ta", "3b", 0, 0, 0.5], ["S", "18h", 0.1577, 0.8423, 0.459], ["S", "18h", 0.1589, 0.8411, 0.0391]], "relaxed_in": "r²SCAN+rVV10", "starting_structure": "a calculated one from the Alexandria database"}, "ground_state": {"method": "r²SCAN+rVV10", "program": "dft", "energy_above_hull_meV_per_atom": 44, "magnetic_order": "antiferromagnetic"}, "notes_on_the_results": {"notes": ["In 10²¹ V/m², Vzz comes out as −25.6 (asymmetry 0.00) at U. That isn't given as a value, since the f shell may be partly filled, and this calculation can't be relied on for which of its orbitals are filled.", "Where the asymmetry is near 1, Vzz's sign and axis say little.", "The remaining notes are on the crystal's structure and ground state.", "The ground state's band edges weren't searched for again with spin–orbit coupling, so its gap with that may be too wide."]}, "run_times": {"this_property": ["r²SCAN+rVV10 single point with electric field gradients (40 atoms, 64 k-points, spin-polarised): 2.3 min on 16 vCPUs (AMD EPYC)."]}}